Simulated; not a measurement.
{"formula": "CsHF", "space_group": "I4/mmm", "property": "refractive index and optical absorption", "method": {"name": "r²SCAN+rVV10 by independent particles, moved to HSE06's gap, without excitons, local fields, phonons or spin–orbit coupling", "program": "dft", "known_error": "In our tests on 54 crystals with direct gaps over 1.2 eV, it missed the refractive index measured below the gap by 3% on average, while Abbe numbers were about a quarter too high, and absorption near the edge was often only half the measured."}, "notes": ["Local fields would lower the index and the absorption most for light polarised perpendicular to its layers. In our tests on four layered semiconductors, that index less the one within the layers was 0.2 to 0.6 too high, so a large birefringence may be half the real one, and a small one many times too small or of the wrong sign.", "The onsets rest on HSE06's gap, which is too narrow in such halides, and leave out excitons, which lower a real edge and so take back part of that error. In our tests on five, that gap lay from 1.5 eV under the measured edge of absorption to 0.3 above it.", "Coordinates of k are in the reciprocal axes of the conventional cell.", "The remaining notes are on the crystal's structure and ground state.", "The gap in r²SCAN+rVV10 is typically 20 to 30% too narrow, by our tests."], "caution": "Some of these results are doubtful; see the notes after them.", "values": {"refractive_index_at_long_wavelengths": 1.48, "electronic_permittivity": 2.18, "refractive_index_at_589_nm": 1.49, "refractive_index_at_589_nm_by_polarisation": {"across c": 1.47, "along c": 1.51}, "birefringence_at_long_wavelengths": 0.035, "birefringence_at_589_nm": 0.037, "abbe_number": 72, "onset_of_direct_absorption_at_1_per_μm_eV": 7.81, "onset_above_band_gap_eV": 0.45, "onset_of_direct_absorption_at_10_per_μm_eV": 7.97, "direct_absorption_at_589_nm_per_μm": 0, "efficiency_of_an_ideal_solar_cell_0.5_μm_thick_by_direct_absorption_percent": 0.0}, "structure": {"cell": {"a": 4.115, "c": 15.642}, "sites": [["Cs", "4e", 0, 0, 0.1487], ["H", "4e", 0, 0, 0.4758], ["F", "4e", 0, 0, 0.3309]], "relaxed_in": "r²SCAN+rVV10", "starting_structure": "a calculated one from the Alexandria database"}, "ground_state": {"method": "r²SCAN+rVV10", "program": "dft", "energy_above_hull_meV_per_atom": 36, "magnetic_order": "none"}, "notes_on_the_results": {"notes": ["Every transition is moved up by 1.29 eV, which makes the least direct gap 7.36 eV, as in HSE06. That is also its band gap.", "The transition across r²SCAN+rVV10's least direct gap, at the zone-boundary point k = (0.5, 0.5, 0), is forbidden or nearly so: its Kane energy 2|p|²/m is under 0.01 eV. The first transition at that point whose mean Kane energy is 1 eV or more lies 2.25 eV higher.", "Direct absorption that is under 1 per μm, but can still matter in a thick piece, begins at the least direct gap of 7.36 eV.", "The polarisations' onsets lie close together: their spread, from where one reaches 1 per μm to where all do, is 0.03 eV.", "Up to 14 eV, the mean ε₂, smoothed by 0.1 eV, has peaks of 1.2 at 8.3 eV, 1.4 at 10.0 eV, 1.6 at 12.1 eV and 3.4 at 13.5 eV.", "Spin–orbit coupling, which is left out, narrows the band gap by 0.05 eV, and may move the onsets by as much.", "The remaining notes are on the crystal's structure and ground state.", "The crystal's relaxation began in space group C2/m with 6 atoms in the primitive cell, and ended within 0.03 Å of the higher symmetry of space group I4/mmm."]}, "run_times": {"this_property": ["HSE06 single point with band energies (6 atoms, 48 k-points, bands at 4 k-points): 7 s on 16 vCPUs (Intel Xeon).", "r²SCAN+rVV10 single point with independent-particle optics (6 atoms, 147 k-points, 45 bands, k·p interpolation between the k-points): 49 s on 4 vCPUs (Intel Xeon).", "r²SCAN+rVV10 single point with independent-particle optics (6 atoms, 147 k-points, 1 k-point for the optics, 17 empty bands): 21 s on 4 vCPUs (Intel Xeon).", "Together these used 6.5 vCPU-minutes."]}}